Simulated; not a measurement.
{"film": "amorphous InGaZnO₄ (cooled at 3 K/ps)", "defect": "one added H", "method": "Plane-wave PAW DFT in VASP 6.6.1, with the potentials In_d, Ga_d_GW, Zn, O and H, at 450 eV, in a periodic amorphous cell of about 72 metal atoms, made self-consistent at the one k-point (¼, ¼, ¼). Each run begins with a rough one in PBEsol, which in a charged cell gives a BRMIX warning, as it starts from neutral atoms. Every run is a single point at a structure that r²SCAN relaxed in our DFT code, in a cell that a learned potential had quenched. A defect's structure is a minimum from a search about one site. It needn't be the lowest there, nor its charge the stable one. The cell has one defect for about 100 O, and a uniform background cancels any charge. Its O are matched to the perfect film's by the least movement, which also names any vacant site, and a distance from the defect is from the nearest of that site and its H. r²SCAN and LAK are meta-GGAs, and HSE06 is a screened hybrid. A quadrupole coupling, as NMR sees it, is C_Q = eQV_zz/h, where V_zz is the largest principal value in size of the electric field gradient at the nucleus, with the atoms at rest and no spin. η is that tensor's asymmetry, from 0 to 1, and near 1 the sign of C_Q means little. Q is 2.85783 for ²H, −25.58 for ¹⁷O, 772 for ¹¹⁵In, 107 for ⁷¹Ga and 122 for ⁶⁷Zn, in mb (Pyykkö, Mol. Phys. 116, 1328, 2018), the last good to 8%. The cores are frozen, so their polarisation is left out. The atoms described are any H, any hydroxyl's O, the nearest metal to any H on metal and, where electrons are trapped, the nearby metal or pair of metals whose spheres gain most s electrons in r²SCAN. Beside an H, those must also match the metals that hold the electrons in our DFT code. If that leaves no O or no metal, the most changed one is added, which is that within 4 Å whose 1s level the defect moves most, up or down. In, Ga and Zn count as bonded to O within 2.65, 2.35 and 2.5 Å, and to H within 2.45, 2.2 and 2.25, and H to O within 1.3.", "film's_making": "The film is modelled by 8 cubic, periodic and stoichiometric cells of 168 atoms, with no surface and no hydrogen of their own. A learned potential cooled each from a melt, at 3 K/ps from 1,900 to 700 K, at no pressure. r²SCAN relaxed the cells to zero pressure, though a cube keeps a shear stress of about 1 GPa, and aged them: it put a vacancy (neutral, and +2) or a proton at each O, or a hydride beside each metal atom, relaxed, undid that and relaxed again, and kept any form that was over 0.04 eV lower with no O–O or metal–metal bond. A wider search can still find lower ones. A sputtered or ALD film isn't made so, and its structure may differ.", "known_errors": "Against PySCF's r²SCAN with all electrons in 11 small molecules, the gradients at In, Ga and Zn were on average 10 to 12% too small with the usual potentials, and 2 to 4% with semicore ones, which free the next s and p shells. With either they were about 4% too small at O, and 3% too large at H. In four cells of amorphous InGaZnO₄, semicore potentials raised In's by 10%, Ga's by 9% and Zn's by 4%. No value here is corrected for that. In five defects' cells with the usual potentials, a cutoff of 600 eV or four k-points moved an element's in r²SCAN by under 1% on average. No larger cell was tried, and no second code has repeated a film.", "lab_check": "Against seven measured couplings of Zn, Ga and O in crystalline oxides and hydroxides, r²SCAN's median miss was 20%, which misses our bar of 15%, LAK's 20% and HSE06's 18%. r²SCAN's were 20 to 26% too small at three Ga, 43% at the one Zn, and up to 17% too large at three O. With semicore potentials, which we tried afterwards, its median miss was 18%. We found none at In or H, or in a film.", "series": "Quadrupole couplings: added H atoms in amorphous InGaZnO₄ (cooled at 3 K/ps)", "cell": {"name": "cell 6, site 91", "atoms_with_no_defect": "In24 Ga24 Zn24 O96", "side_Å": 12.9, "film's_density_g/cm³": 5.88}, "charge": "+1", "hydrogen_is": "a hydroxyl", "atoms_within_4_Å_of_the_defect_or_described_below,_by_their_numbers_in_this_cell,_xyz_in_Å": "H 168: 0.00 0.00 0.00; O 95: 0.44 -0.83 0.25; O 91: 0.90 1.81 -0.06; Ga 24: 2.10 0.75 0.92; Zn 53: -1.21 -2.08 0.65; In 0: 1.77 -1.41 -1.36; O 131: -1.69 -0.68 1.94; O 111: 1.06 0.90 2.52; In 8: 0.28 -0.98 2.89; Zn 71: 1.41 2.04 -1.89; Zn 69: -2.97 0.47 0.97; O 104: 0.15 -2.30 -2.26; O 101: 3.25 -0.24 -0.17; O 107: -1.91 1.02 -2.52; In 19: 0.11 3.05 1.41; O 136: 2.24 0.24 -2.55; O 105: -1.83 2.34 1.93; O 160: -3.30 -1.21 -0.61; O 102: -0.06 -2.98 2.22; O 143: 2.30 -1.77 2.54; Ga 42: -3.30 -0.20 -2.18", "nuclei": [{"nucleus": "²H of atom 168", "is": "a hydroxyl's H", "neighbours_(and_how_many_O_each_metal_has)": "nearest O at 0.974 and 2.02 Å; its O has Zn at 2.10 Å (4 O), In at 2.17 Å (5 O), In at 2.65 Å (6 O)", "C_Q_MHz": {"r²SCAN": 0.273, "LAK": 0.272, "HSE06": 0.275}, "η": {"r²SCAN": 0.03, "LAK": 0.03, "HSE06": 0.02}}, {"nucleus": "¹⁷O of atom 95", "is": "a hydroxyl's O", "neighbours_(and_how_many_O_each_metal_has)": "Zn at 2.10 Å (4 O), In at 2.17 Å (5 O), In at 2.65 Å (6 O); H at 0.974 Å", "from_the_defect_Å": 0.97, "in_the_perfect_film": "Ga at 1.96 Å (5 O), Zn at 2.04 Å (4 O), In at 2.09 Å (5 O), In at 2.47 Å (6 O)", "moved_from_there_Å": 0.31, "in_the_perfect_film_in_r²SCAN": {"C_Q_MHz": 5.61, "η": 0.5}, "C_Q_MHz": {"r²SCAN": -5.63, "LAK": -5.97, "HSE06": -5.6}, "η": {"r²SCAN": 0.4, "LAK": 0.35, "HSE06": 0.41}}, {"nucleus": "¹¹⁵In of atom 0", "is": "the most changed metal within 4 Å", "neighbours": "O at 2.04, 2.05, 2.09, 2.17 and 2.24 Å; nearest metal Ga at 3.06 Å", "from_the_defect_Å": 2.64, "in_the_perfect_film": "O at 2.04, 2.06, 2.09, 2.10 and 2.26 Å; nearest metal Ga at 2.95 Å", "moved_from_there_Å": 0.12, "in_the_perfect_film_in_r²SCAN": {"C_Q_MHz": 102, "η": 0.84}, "C_Q_MHz": {"r²SCAN": 265, "LAK": 265, "HSE06": 281}, "η": {"r²SCAN": 0.26, "LAK": 0.25, "HSE06": 0.26}}], "other_atoms_within_4_Å": {"columns": "the atom (and its neighbours), its distance from the defect in Å, C_Q in MHz in the perfect film in r²SCAN, the same here in r²SCAN, LAK and HSE06, and η here in r²SCAN", "rows": ["O 91 (InGaZn) 2.02 5.92 5.09 4.77 5.29 0.28", "Ga 24 (4 O, was 5 O) 2.41 13.1 25.4 25.6 26.3 0.32", "Zn 53 (4 O) 2.49 -26.9 -32.3 -32.8 -33.8 0.12", "O 131 (InZn3) 2.66 3.49 3.16 3.00 3.28 0.52", "O 111 (In3Ga) 2.88 1.33 2.39 2.26 2.52 0.46", "In 8 (6 O) 3.06 -150 -175 -173 -180 0.10", "Zn 71 (4 O) 3.12 25.3 26.1 26.5 26.7 0.59", "Zn 69 (5 O) 3.16 -33.0 -32.7 -33.2 -34.2 0.78", "O 104 (In3) 3.23 4.56 4.66 4.29 4.90 0.50", "O 101 (In3Ga) 3.27 3.54 3.06 2.98 3.11 0.86", "O 107 (Ga2Zn) 3.33 5.17 5.02 4.62 5.21 0.67", "In 19 (5 O) 3.36 200 213 211 224 0.78", "O 136 (In2GaZn) 3.41 1.85 1.52 1.43 1.60 0.71", "O 105 (In2Zn2) 3.55 4.19 3.96 3.77 4.15 0.41", "O 160 (In2GaZn) 3.57 -3.10 -3.00 -2.86 -3.11 0.45", "O 102 (InGaZn2) 3.72 -2.28 -2.01 -1.94 -2.11 0.81", "O 143 (In3Zn) 3.86 1.75 1.64 1.52 1.81 0.77", "Ga 42 (4 O) 3.96 21.6 19.9 19.9 20.5 0.65"]}, "run_times": ["r²SCAN ground state, with core levels and field gradients, in VASP, 2 runs (168 to 169 atoms): 799 to 923 s each on 16 vCPUs (AMD EPYC).", "LAK ground state, with core levels and field gradients, in VASP (169 atoms): 735 s on 16 vCPUs (AMD EPYC).", "HSE06 ground state, with core levels and field gradients, in VASP (169 atoms): 3,107 s on 16 vCPUs (Intel Xeon)."]}